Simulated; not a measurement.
{"formula": "Al2TeSe2", "space_group": "I4_1md", "property": "point defect", "of": {"defect": "Al vacancy"}, "method": {"name": "r²SCAN+rVV10 supercell at one k-point, searched from several starting structures in PBEsol, corrected for its size, and set against HSE06's band edges", "program": "VASP 6.6.1, with our DFT code for the band edges and the permittivity, and pydefect 0.10.1 for the correction"}, "notes": ["Charges from +3 to −3 were calculated, in a supercell of 50 atoms whose images lie 10.7 Å apart. There, at one mean-value k-point, away from Γ, VASP relaxed 44 defect structures with PBEsol, and then, with r²SCAN+rVV10, the best at each charge that the defect held. A relaxation stops, often at its first step in the second functional, once it is predicted to gain under 4 meV more in the first or 8 meV in the second, and that gain is counted. One that runs out of steps may have up to 50 meV left. The size correction (after Kumagai and Oba) uses a static permittivity of 6.8 to 8.1 by axis.", "The remaining notes are on the crystal's structure and ground state.", "The gap in r²SCAN+rVV10 is typically 20 to 30% too narrow, by our tests.", "With spin–orbit coupling a gap in r²SCAN+rVV10 is usually too narrow, so it needn't be nearer the real one than the gap without."], "caution": "Some of these results are doubtful; see the notes after them.", "structure": {"cell": {"a": 7.27, "c": 10.669}, "sites": [["Al", "8b", 0, 0.2213, 0], ["Te", "4a", 0, 0, 0.6017], ["Se", "8b", 0, 0.25, 0.2249]], "relaxed_in": "r²SCAN+rVV10", "starting_structure": "a calculated one, made by putting other elements into a structure from the Materials Project or the Crystallography Open Database and relaxing it with the learned potential PET-OMat"}, "values": {"host_band_gap_eV": 3.29, "stable_charges": [1, 0, -1, -3], "transition_levels": [{"charges": "+1/0", "above_valence_band_eV": 0.6, "below_conduction_band_eV": 2.68}, {"charges": "0/-1", "above_valence_band_eV": 0.88, "below_conduction_band_eV": 2.41}, {"charges": "-1/-3", "above_valence_band_eV": 1.76, "below_conduction_band_eV": 1.52}], "formation_energy_with_fermi_level_at_valence_band_top_eV": {"+3": 2.61, "+2": 2.05, "+1": 1.73, "0": 2.34, "-1": 3.22, "-2": 5.21, "-3": 6.75}, "formation_energy_with_fermi_level_in_mid_gap_eV": 1.57, "growth_for_these_energies": {"favours_the_defect": "most", "chemical_potentials_from_elements_at_0_K_eV": {"Al": -1.43}, "in_equilibrium_with": ["elemental Te", "solid Al₂Se₃ (structure by analogy)"]}, "opposite_growth": {"chemical_potentials_from_elements_at_0_K_eV": {"Al": 0.0}, "in_equilibrium_with": ["elemental Al"], "adds_to_formation_energy_eV": 1.43}, "unpaired_electrons": {"+1": 0, "0": 1, "-1": 0, "-3": 0}, "capture_of_a_carrier": {"charge_before": -2, "captures": "electron", "zero_phonon_line_eV": 1.75, "relaxation_energy_eV": 1.59, "mean_phonon_energy_meV": 18, "huang_rhys_factor": 90.4, "classical_barrier_to_nonradiative_capture_eV": 0.0, "emission_peak_if_radiative_eV": null, "emission_width_at_300_K_eV": null}}, "ground_state": {"method": "r²SCAN+rVV10", "program": "our DFT code", "energy_above_hull_meV_per_atom": 0, "magnetic_order": "none"}, "notes_on_the_results": {"notes": ["Aligned by the mean electrostatic potential, HSE06's valence-band top lies 0.30 eV below r²SCAN+rVV10's, and its conduction-band bottom 0.10 eV above r²SCAN+rVV10's, whose gap is 2.88 eV with the supercell's settings. These values leave out spin–orbit coupling, which narrows the ground state's gap by 0.12 eV. Unless it is said below, a deep level stays put while those edges move, so its depth changes by that edge's shift.", "The level (−1/−3) takes more than one electron at once (negative U), and there the charge −2 lies 0.23 eV higher.", "At a charge of −3, one Al atom nearby moves 1.3 Å towards the site, and then has 2 Se at 2.45 Å and 2 Te at 2.59 to 2.63 Å. At a charge of −1, one Te atom nearby moves 1.0 Å towards the site, and then has 1 Al at 2.62 Å and 1 Se at 2.63 Å. At a charge of 0, with one unpaired electron and 86% of the atoms' spin on two Se, one Te atom nearby moves 1.0 Å towards the site, and then has 1 Al at 2.61 Å and 1 Se at 2.64 Å. At a charge of +1, one Te atom nearby moves 1.0 Å towards the site, and then has 1 Al at 2.59 Å and 1 Se at 2.64 Å, and 4 atoms have between them formed 1 Se–Se bond of 2.43 Å and 1 Se–Te bond of 2.64 Å.", "At a charge of −2 the defect can capture an electron from the conduction-band bottom, which frees 1.75 eV. The atoms then move, by 11.9 amu^½ Å in mass-weighted distance, and give 1.59 eV to phonons, so the emission peaks at 0.16 eV. Of that relaxation, 0.42 eV is the correction for the cell's size, mostly for the ions' polarisation beyond it. The motion and its forces are only those within the cell. By the forces that set off that motion, the phonons' mean energy is 18 meV, and so the Huang–Rhys factor is 90. That makes the band 0.39 eV wide at half its height in the cold, and 0.69 eV at 300 K. The two states' parabolas cross 0.00 eV up, which is the classical barrier to capture without light. Any error in HSE06's gap passes into these energies. This capture is at the level (−2/−3), 1.54 eV above the valence-band top and 1.75 eV below the conduction-band bottom. That isn't among the levels above, since the state at a charge of −2 misses being stable by 0.23 eV where it comes nearest. In that state, with one unpaired electron and 92% of the atoms' spin on one Te and one Se, its 3 nearest Se (at first 2.41 to 2.44 Å away) move by up to 0.1 Å outwards and 0.4 Å inwards, and its nearest Te (at first 2.57 Å away) moves about 0.5 Å inwards. Stiff modes rule the phonons' mean energy, so the Huang–Rhys factor is a lower bound. By these energies so much of what the capture frees goes to phonons that it would hardly give light, so its peak and width are only for information. In our tests in GaN, this method's emission peaks were 0.15 to 0.9 eV too low.", "At a charge of +3 at least one starting structure didn't settle, or rearranged the whole cell, and is left out. At a charge of −1 or above, the vacancy's holes can bond the anions around it in many ways. So further starting structures brought those anions together, or moved one towards the empty site. The most promising new structures, if any, were also relaxed in r²SCAN+rVV10, and count where it finds them clearly lower. A still lower one isn't ruled out.", "With the Fermi level less than 1.04 eV below the conduction-band bottom its energy is below zero, so it would form until it had pushed the Fermi level back.", "The size correction reaches 2.2 eV, so the energy at a charge of −3 is less sure. Only the nearest neighbours are listed, so longer bonds may be left out. HSE06 often makes so wide a gap too narrow, by a few tenths of an eV or, in the widest, by over 2 eV, so levels may lie further from one edge or both than is given, and one just inside the true gap may be missed. The edges' error also passes into the formation energies of charged states, and of those with a shallow or localised carrier."], "on_the_method": {"known_error": "This sort of defect wasn't checked systematically, but donors' levels deeper than 0.1 eV were 0.4 eV from measured ones on average, and anion vacancies' 0.6 eV; formation energies were 0.5 eV off for Schottky and Frenkel pairs, nearly all in halides, and a like calculation of neutral oxygen vacancies was 0.8 eV off."}}, "run_times": {"this_property": ["Our DFT code, r²SCAN single point, 2 runs (10 atoms): 10 s (75 k-points) and 13 s (5×5×5 k-mesh) on 4 vCPUs (AMD EPYC).", "Our DFT code, r²SCAN single point with band energies, 2 runs (10 atoms, 75 k-points): 21 s (bands at 43 k-points) and 21 s (bands at 28 k-points) on 4 vCPUs (AMD EPYC).", "Our DFT code, HSE06 single point with band energies (10 atoms, 75 k-points, bands at 2 k-points): 1.7 min on 16 vCPUs (Intel Xeon).", "Our DFT code, r²SCAN single point with band energies (10 atoms, 75 k-points, bands at 4 k-points): 13 s on 4 vCPUs (Intel Xeon).", "Our DFT code, r²SCAN DFPT Γ-point phonons, permittivity and Born charges with their ground state (10 atoms, 75 k-points, further k-points of its own for the field's response): 65 s on 16 vCPUs (Intel Xeon).", "pydefect, finite-size charge corrections, 48 runs: 1 to 3 s each on 4 vCPUs, summing to 95 s.", "Its runs, timed or not, include those on the perfect crystal, and any on an element, but not those behind its hull of competing phases."]}}